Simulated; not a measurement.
{"formula": "SrCaMnWO6", "space_group": "F-43m", "property": "orbital make-up of the electronic states", "method": {"name": "r²SCAN+U (U = 1.7 eV on Mn and 3 eV on W), with Löwdin's projections of the states", "program": "our DFT code", "known_error": "In our tests on eleven compounds of Cr to Ni, VASP's U, which acts on other orbitals than our DFT code's, gave the d states 1 to 9 points more of the valence edge, in one made the lowest empty state another band's, and moved the d states' centre up by up to 0.4 eV and the anion's p down by up to 0.6 in the five where those were compared, while another choice of orbitals often changes a share by 10 to 60% of itself."}, "notes": ["Our DFT code projects the states on free atoms' orbitals, made orthogonal by Löwdin's method, and our own script averages over energy, so counts and shares are approximate.", "A shell's centre is the mean energy of the middle 80% of its filled states, over all its element's atoms, and its marks are the means around their 10% and 90% points. Its count includes its share of the bonds, so a formally empty shell has one too.", "What a shell has below the lowest energy that is counted, as in the 2s bands of N, O and F, is left out, so its count can be short.", "Energies are from the valence-band top, and states are counted down to −12 eV. A shell may have gaps between its marks, so its centre is a mean and needn't be a level. Weight in a distant band can pull a mark far out, and the centre too.", "The U lowers the filled states of the shell that it acts on and raises the empty ones, so these figures depend on its size.", "The shares of the highest filled and the lowest empty state are means over any states that are degenerate with them. Those within 0.3 eV can differ, since a flatter band nearby can outweigh that state.", "The rest of the states lies in shells that aren't named, such as most elements' outer s, or in no orbital, as between the atoms. Most metals' empty p shells aren't projected on, so their neighbours' counts and shares take in part of that weight.", "The empty d shells of Sr and Ca are projected on for the shares, and not for the counts.", "The d shells of Sr and Ca are wide enough to take in part of the neighbours' states, so their weight in the filled states can be too high.", "These states are calculated without spin–orbit coupling, which would split W 5d.", "The remaining notes are on the crystal's structure and ground state.", "In our tests on oxides of divalent Mn or Ni, the gap in r²SCAN with a U was mostly too narrow, by up to 1.8 eV.", "r²SCAN+U can choose the wrong magnetic order, or give one to a crystal that really has none."], "values": {"filled_shells": {"Mn 3d": {"electrons_per_atom": 5.2, "centre_eV": -2.29, "lower_mark_eV": -5.6, "upper_mark_eV": -0.1}, "W 5d": {"electrons_per_atom": 3.0, "centre_eV": -6.25, "lower_mark_eV": -7.0, "upper_mark_eV": -4.6}, "O 2p": {"electrons_per_atom": 5.1, "centre_eV": -4.18, "lower_mark_eV": -6.6, "upper_mark_eV": -2.2}}, "shares_within_0.3_eV_of_the_valence_band_top_percent": {"Mn 3d": 61, "O 2p": 30, "W 5d": 3, "the rest": 6}, "shares_within_0.3_eV_of_the_conduction_band_bottom_percent": {"W 5d": 58, "O 2p": 20, "Mn 3d": 7, "Ca 3d": 5, "Sr 4d": 4, "the rest": 6}, "shares_of_the_highest_filled_state_percent": {"Mn 3d": 62, "O 2p": 31, "W 5d": 1, "the rest": 6}, "shares_of_the_lowest_empty_state_percent": {"W 5d": 61, "O 2p": 13, "Mn 3d": 8, "Ca 3d": 7, "Sr 4d": 6, "the rest": 5}}, "structure": {"cell": {"a": 8.003}, "sites": [["Sr", "4a", 0, 0, 0], ["Ca", "4b", 0.5, 0.5, 0.5], ["Mn", "4c", 0.25, 0.25, 0.25], ["W", "4d", 0.75, 0.75, 0.75], ["O", "24g", 0.5117, 0.25, 0.25]], "relaxed_in": "r²SCAN+U (U = 1.7 eV on Mn and 3 eV on W)", "starting_structure": "a calculated one from the Materials Project"}, "ground_state": {"method": "r²SCAN+U", "program": "our DFT code", "energy_above_hull_meV_per_atom": 95, "magnetic_order": "antiferromagnetic"}, "run_times": {"this_property": ["Our DFT code, r²SCAN+U single point with density of states, 2 runs (20 atoms, 5×5×5 k-mesh, 12×12×12 k-mesh for the density of states, spin-polarised): 2.4 to 2.7 min each on 16 vCPUs (AMD EPYC).", "Of these, the runs added for the analysis of the shells (methods run: r²SCAN+U) used 44 vCPU-minutes.", "Of these, the runs added for the analysis of the band edges (methods run: r²SCAN+U) used 38 vCPU-minutes.", "A calculation may also rest on runs that weren't added for it."]}}